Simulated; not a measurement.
{"formula": "NiPt", "space_group": "P4/mmm", "property": "dilute substitutional solute", "of": {"solute": "Ru"}, "method": {"name": "r²SCAN supercell, relaxed in a fixed cell and corrected for its strain", "program": "dft", "known_error": "In pure non-magnetic metals, plain r²SCAN missed 22 measured heats of solution by 0.13 eV on average and up to 0.5, 32 changes of volume by 0.6 Å³ and up to 3.8, with transition metals' the worst, and 18 bindings with a vacancy by 0.07 eV and up to 0.2, and all three heats at saturation were 0.3 to 0.7 eV too high; no compound was checked; no magnet was checked in this functional."}, "notes": ["Those differ slightly, which adds to the error of any difference between the runs, and can by itself fail a check.", "One atom of Ru took the place of one of Ni or Pt in a ferromagnetic supercell of 64 atoms that repeats every 10.5 Å, and the atoms were relaxed in the fixed cell. Each of two unlike sites was calculated.", "No site between the atoms was calculated. Each relaxation kept its starting symmetry, so a lower form with less would have been missed. Zero-point motion and the entropy of vibrations are left out.", "The values leave out spin–orbit coupling.", "The remaining notes are on the crystal's structure and ground state.", "r²SCAN can give a metal moments that are too large, or that the real one lacks, and can choose the wrong order."], "caution": "The crystal's structure or ground state is in some doubt; see the notes after the results.", "values": {"replaces": "Ni", "heat_of_solution_from_its_element_eV": 0.42, "chemical_potential_of_the_replaced_atom_for_that_heat_from_its_element_eV": -0.16, "heat_of_solution_at_saturation_eV": 0.42, "change_of_volume_Å3_per_solute_atom": 3.7, "solute_moment_μB": 1.4}, "structure": {"cell": {"a": 2.71, "c": 3.572}, "sites": [["Ni", "1a", 0, 0, 0], ["Pt", "1d", 0.5, 0.5, 0.5]], "relaxed_in": "r²SCAN", "starting_structure": "a calculated one from the Materials Project"}, "ground_state": {"method": "r²SCAN", "program": "dft", "energy_above_hull_meV_per_atom": 0, "magnetic_order": "ferromagnetic"}, "notes_on_the_results": {"notes": ["Its heat of solution on Ni is 0.42 eV, counted from hcp Ru (space group P6_3/mmc). That is for the growth of the host that favours the solute most, with a chemical potential, counted from the element at 0 K, of −0.16 eV for Ni, in equilibrium with solid Ni₃Pt₅ from Alexandria. It would be 0.45 eV on Pt, in the growth that favours each. So those differences aren't site preferences. In a growth in which the host is poorest in Ni, the Ru prefers the site of Ni to that of Pt by 0.15 eV. In a growth in which the host is poorest in Pt, the Ru prefers the site of Pt to that of Ni by 0.08 eV. None of the compounds of Ru that were calculated would form first in that growth, so the heat at saturation is the same. The higher that is, the less dissolves.", "Relaxing moves the nearest atoms: 8 Pt by 0.03 Å outwards on average; 4 Ni by 0.03 Å inwards on average. By the cell's stress and the host's bulk modulus, each atom of Ru would swell the crystal by 3.7 Å³, or 28% of a mean atom's volume. The Ru has a moment of 1.38 μB, along the host's. It changes the crystal's net moment by −0.20 μB.", "The remaining notes are on the crystal's structure and ground state.", "Learned potentials relaxed some other structures of this formula and put them higher, and DFT didn't calculate them, so one may still be lower."]}, "run_times": {"this_property": ["Choice of a supercell: 3 s on 16 vCPUs (Intel Xeon).", "r²SCAN single point, 3 runs (2 atoms, 6,144 k-points, spin-polarised): 10 to 19 s each on 4 vCPUs (AMD EPYC), summing to 46 s.", "r²SCAN single point, 5 runs (64 atoms, spin-polarised): from 84 s (3×3×3 k-mesh) to 10 min (192 k-points) on 16 vCPUs (AMD EPYC), summing to 29 min.", "r²SCAN relaxation in a fixed cell, 4 runs (64 atoms, 3×3×3 k-mesh, spin-polarised): from 92 s to 2.2 min (both of those: 4 steps) on 16 vCPUs (AMD EPYC), summing to 7.9 min.", "r²SCAN single point, 2 runs (64 atoms, 3×3×3 k-mesh, spin-polarised): 4.7 to 7.4 min each on 16 vCPUs (AMD EPYC).", "Together these used 13 vCPU-hours.", "Its runs, timed or not, include those on the perfect crystal, but not any shared ones behind its elements' energies and its competing phases."]}}